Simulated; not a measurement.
{"material": "amorphous B₀.₉Al₀.₁O₁.₅ on 4H-SiC", "family": "amorphous insulators on GaN and silicon carbide", "design": {"channel": "4H-SiC", "host": "B", "guest": "Al", "share": 0.1, "nitrogen": 0}, "what": "one periodic stack of amorphous B₀.₉Al₀.₁O₁.₅ and 4H-SiC(0001), with two interfaces", "formula": "Al5B45C120H24O87Si120", "method": "Quenched from the melt with the learned potential PET-MAD, and partly relaxed in r²SCAN with the channel's inner planes held. The barriers use this stack's line-up, HSE06 edges for the channel, and dielectric-dependent PBE0 edges for the vibrating glass. The channel is two mirrored halves, whose backs are capped with hydrogen and face each other across a gap.", "check_against_measurements": {"summary": "Barriers for holes were compared with 18 photoemission values from three groups, mostly of simple oxides on GaN. A change of insulator within one group's values was 0.63 eV off, against 1.03 eV for predicting no change, but among the metal oxides alone it was hardly better than predicting no change. Barriers for electrons failed the same check (1.6 eV off, no better than no change), and oxynitrides, the interface's own dipole and the other properties are unchecked.", "properties": {"barrier for holes": {"bar": "missed, with an error in a change of 0.63 eV, where 0.5 was allowed and predicting no change gives 1.03", "least_change_taken_as_resolved": "0.65 eV"}}, "failed": {"barrier for electrons": "an error in a change of 1.63 eV, against a bar of 0.50 and 1.60 for predicting no change"}}, "known_limit": "Against 12 measured cases on GaN and SiC, ten of this method's conduction edges were within about 0.8 eV, as often high as low. MgO's was about 3 eV too low, and that of an oxide of Al and Ti 1.5 eV too high. So a change in the barrier for electrons between insulators was no better than predicting none.", "caveats": ["By our own rule, a cell is partly crystallised if its cations' strongest Bragg peak is over half a perfect crystal's. Glassy ones have 0.15 to 0.4 of it, and some lie between.", "The hybrid's gaps of these glasses can miss those of real films by about 2 eV either way. Silica's is 9.9 eV against a measured 8.9 (Afanas'ev and Stesmans, 2000), and MgO's barriers on GaN are 2.3 eV for holes and 0.1 for electrons, against a measured 1.2 and 2.8 (Supardan and colleagues, 2019)."], "quench_ps": 13.8, "partly_crystallised": false, "strongest_bragg_peak_of_the_cations": 0.132, "barriers_ev": {"electrons": 5.167, "holes": 1.728}, "r2scan_gap_at_one_k_point_ev": 0.099, "largest_force_left_ev_angstrom": 0.116, "structure_from_learned_potential": {"lattice_angstrom": [[9.228, 5.328, 0.0], [-9.228, 5.328, 0.0], [0.0, 0.0, 47.536]], "sites_fractional": [["Si", 0.9984, 0.4936, 0.5766], ["Si", 0.1657, 0.8317, 0.5698], ["Si", 0.006, 0.0064, 0.5752], ["Si", 0.1616, 0.3357, 0.5751], ["Si", 0.3372, 0.6676, 0.5764], ["Si", 0.3275, 0.1679, 0.5762], ["Si", 0.4964, 0.5003, 0.5757], ["Si", 0.6692, 0.831, 0.5752], ["Si", 0.5054, 0.9989, 0.5775], ["Si", 0.6658, 0.3336, 0.5773], ["Si", 0.8287, 0.6707, 0.5777], ["Si", 0.8324, 0.1632, 0.5736], ["C", 0.1661, 0.6644, 0.5641], ["C", 0.3349, 0.0003, 0.5648], ["C", 0.1671, 0.1717, 0.5619], ["C", 0.3305, 0.5, 0.5627], ["C", 0.5022, 0.8336, 0.5633], ["C", 0.4979, 0.3317, 0.5642], ["C", 0.6645, 0.6636, 0.5622], ["C", 0.8357, 0.9976, 0.5622], ["C", 0.6651, 0.167, 0.5632], ["C", 0.8342, 0.5035, 0.5654], ["C", 0.9995, 0.8339, 0.5634], ["C", 0.9968, 0.3322, 0.5612], ["Si", 0.1664, 0.6656, 0.523], ["Si", 0.3344, 0.0006, 0.5233], ["Si", 0.1667, 0.1682, 0.5228], ["Si", 0.3331, 0.5001, 0.5232], ["Si", 0.5008, 0.8334, 0.5235], ["Si", 0.4996, 0.3332, 0.5238], ["Si", 0.6661, 0.6657, 0.5231], ["Si", 0.834, 0.9996, 0.5229], ["Si", 0.6661, 0.1668, 0.5235], ["Si", 0.8331, 0.5005, 0.5243], ["Si", 0.9991, 0.8331, 0.5229], ["Si", 0.9993, 0.333, 0.5225], ["C", 0.1667, 0.5, 0.5104], ["C", 0.3333, 0.8333, 0.5104], ["C", 0.1667, 1.0, 0.5104], ["C", 0.3333, 0.3333, 0.5104], ["C", 0.5, 0.6667, 0.5104], ["C", 0.5, 0.1667, 0.5104], ["C", 0.6667, 0.5, 0.5104], ["C", 0.8333, 0.8333, 0.5104], ["C", 0.6667, 1.0, 0.5104], ["C", 0.8333, 0.3333, 0.5104], ["C", 0.0, 0.6667, 0.5104], ["C", 0.0, 0.1667, 0.5104], ["Si", 0.1667, 0.5, 0.4706], ["Si", 0.3333, 0.8333, 0.4706], ["Si", 0.1667, 1.0, 0.4706], ["Si", 0.3333, 0.3333, 0.4706], ["Si", 0.5, 0.6667, 0.4706], ["Si", 0.5, 0.1667, 0.4706], ["Si", 0.6667, 0.5, 0.4706], ["Si", 0.8333, 0.8333, 0.4706], ["Si", 0.6667, 1.0, 0.4706], ["Si", 0.8333, 0.3333, 0.4706], ["Si", 0.0, 0.6667, 0.4706], ["Si", 0.0, 0.1667, 0.4706], ["C", 0.1667, 0.6667, 0.4573], ["C", 0.3333, 0.0, 0.4573], ["C", 0.1667, 0.1667, 0.4573], ["C", 0.3333, 0.5, 0.4573], ["C", 0.5, 0.8333, 0.4573], ["C", 0.5, 0.3333, 0.4573], ["C", 0.6667, 0.6667, 0.4573], ["C", 0.8333, 0.0, 0.4573], ["C", 0.6667, 0.1667, 0.4573], ["C", 0.8333, 0.5, 0.4573], ["C", 0.0, 0.8333, 0.4573], ["C", 0.0, 0.3333, 0.4573], ["Si", 0.1667, 0.6667, 0.4176], ["Si", 0.3333, 0.0, 0.4176], ["Si", 0.1667, 0.1667, 0.4176], ["Si", 0.3333, 0.5, 0.4176], ["Si", 0.5, 0.8333, 0.4176], ["Si", 0.5, 0.3333, 0.4176], ["Si", 0.6667, 0.6667, 0.4176], ["Si", 0.8333, 0.0, 0.4176], ["Si", 0.6667, 0.1667, 0.4176], ["Si", 0.8333, 0.5, 0.4176], ["Si", 0.0, 0.8333, 0.4176], ["Si", 0.0, 0.3333, 0.4176], ["C", 1.0, 0.5, 0.4045], ["C", 0.1667, 0.8333, 0.4045], ["C", 0.0, 0.0, 0.4045], ["C", 0.1667, 0.3333, 0.4045], ["C", 0.3333, 0.6667, 0.4045], ["C", 0.3333, 0.1667, 0.4045], ["C", 0.5, 0.5, 0.4045], ["C", 0.6667, 0.8333, 0.4045], ["C", 0.5, 1.0, 0.4045], ["C", 0.6667, 0.3333, 0.4045], ["C", 0.8333, 0.6667, 0.4045], ["C", 0.8333, 0.1667, 0.4045], ["Si", 1.0, 0.5, 0.3646], ["Si", 0.1667, 0.8333, 0.3646], ["Si", 0.0, 0.0, 0.3646], ["Si", 0.1667, 0.3333, 0.3646], ["Si", 0.3333, 0.6667, 0.3646], ["Si", 0.3333, 0.1667, 0.3646], ["Si", 0.5, 0.5, 0.3646], ["Si", 0.6667, 0.8333, 0.3646], ["Si", 0.5, 1.0, 0.3646], ["Si", 0.6667, 0.3333, 0.3646], ["Si", 0.8333, 0.6667, 0.3646], ["Si", 0.8333, 0.1667, 0.3646], ["C", 0.1667, 0.6667, 0.3514], ["C", 0.3333, 0.0, 0.3514], ["C", 0.1667, 0.1667, 0.3514], ["C", 0.3333, 0.5, 0.3514], ["C", 0.5, 0.8333, 0.3514], ["C", 0.5, 0.3333, 0.3514], ["C", 0.6667, 0.6667, 0.3514], ["C", 0.8333, 0.0, 0.3514], ["C", 0.6667, 0.1667, 0.3514], ["C", 0.8333, 0.5, 0.3514], ["C", 0.0, 0.8333, 0.3514], ["C", 0.0, 0.3333, 0.3514], ["H", 0.1667, 0.6667, 0.3288], ["H", 0.3333, 0.0, 0.3288], ["H", 0.1667, 0.1667, 0.3288], ["H", 0.3333, 0.5, 0.3288], ["H", 0.5, 0.8333, 0.3288], ["H", 0.5, 0.3333, 0.3288], ["H", 0.6667, 0.6667, 0.3288], ["H", 0.8333, 0.0, 0.3288], ["H", 0.6667, 0.1667, 0.3288], ["H", 0.8333, 0.5, 0.3288], ["H", 0.0, 0.8333, 0.3288], ["H", 0.0, 0.3333, 0.3288], ["Si", 0.9965, 0.5009, 0.9998], ["Si", 0.1642, 0.8326, 0.9989], ["Si", 0.9982, 0.0006, 0.9994], ["Si", 0.1706, 0.3404, 0.9993], ["Si", 0.3296, 0.6608, 0.9996], ["Si", 0.3347, 0.1699, 0.9981], ["Si", 0.499, 0.5009, 0.9997], ["Si", 0.6663, 0.8329, 0.0071], ["Si", 0.507, 0.0085, 0.9981], ["Si", 0.6668, 0.3419, 0.9981], ["Si", 0.8354, 0.6693, 0.9999], ["Si", 0.828, 0.1685, 0.9993], ["C", 0.1666, 0.6672, 0.0126], ["C", 0.3349, 0.0009, 0.011], ["C", 0.1662, 0.1689, 0.0115], ["C", 0.335, 0.5016, 0.0142], ["C", 0.498, 0.8343, 0.0114], ["C", 0.4985, 0.3345, 0.0129], ["C", 0.667, 0.6673, 0.0139], ["C", 0.8325, 0.0025, 0.013], ["C", 0.6665, 0.1731, 0.013], ["C", 0.833, 0.5027, 0.0137], ["C", 0.0007, 0.8363, 0.013], ["C", 0.9988, 0.3328, 0.012], ["Si", 0.1661, 0.6665, 0.0526], ["Si", 0.334, 0.0007, 0.0519], ["Si", 0.1673, 0.1674, 0.0522], ["Si", 0.3333, 0.4996, 0.0532], ["Si", 0.4988, 0.8335, 0.0531], ["Si", 0.4994, 0.333, 0.0525], ["Si", 0.6667, 0.666, 0.0538], ["Si", 0.8339, 0.001, 0.0536], ["Si", 0.6665, 0.1689, 0.0526], ["Si", 0.8332, 0.5001, 0.0529], ["Si", 0.0006, 0.8337, 0.0528], ["Si", 0.9996, 0.3334, 0.0524], ["C", 0.1667, 0.5, 0.0661], ["C", 0.3333, 0.8333, 0.0661], ["C", 0.1667, 1.0, 0.0661], ["C", 0.3333, 0.3333, 0.0661], ["C", 0.5, 0.6667, 0.0661], ["C", 0.5, 0.1667, 0.0661], ["C", 0.6667, 0.5, 0.0661], ["C", 0.8333, 0.8333, 0.0661], ["C", 0.6667, 1.0, 0.0661], ["C", 0.8333, 0.3333, 0.0661], ["C", 0.0, 0.6667, 0.0661], ["C", 0.0, 0.1667, 0.0661], ["Si", 0.1667, 0.5, 0.1059], ["Si", 0.3333, 0.8333, 0.1059], ["Si", 0.1667, 1.0, 0.1059], ["Si", 0.3333, 0.3333, 0.1059], ["Si", 0.5, 0.6667, 0.1059], ["Si", 0.5, 0.1667, 0.1059], ["Si", 0.6667, 0.5, 0.1059], ["Si", 0.8333, 0.8333, 0.1059], ["Si", 0.6667, 1.0, 0.1059], ["Si", 0.8333, 0.3333, 0.1059], ["Si", 0.0, 0.6667, 0.1059], ["Si", 0.0, 0.1667, 0.1059], ["C", 0.1667, 0.6667, 0.1192], ["C", 0.3333, 0.0, 0.1192], ["C", 0.1667, 0.1667, 0.1192], ["C", 0.3333, 0.5, 0.1192], ["C", 0.5, 0.8333, 0.1192], ["C", 0.5, 0.3333, 0.1192], ["C", 0.6667, 0.6667, 0.1192], ["C", 0.8333, 0.0, 0.1192], ["C", 0.6667, 0.1667, 0.1192], ["C", 0.8333, 0.5, 0.1192], ["C", 0.0, 0.8333, 0.1192], ["C", 0.0, 0.3333, 0.1192], ["Si", 0.1667, 0.6667, 0.1589], ["Si", 0.3333, 0.0, 0.1589], ["Si", 0.1667, 0.1667, 0.1589], ["Si", 0.3333, 0.5, 0.1589], ["Si", 0.5, 0.8333, 0.1589], ["Si", 0.5, 0.3333, 0.1589], ["Si", 0.6667, 0.6667, 0.1589], ["Si", 0.8333, 0.0, 0.1589], ["Si", 0.6667, 0.1667, 0.1589], ["Si", 0.8333, 0.5, 0.1589], ["Si", 0.0, 0.8333, 0.1589], ["Si", 0.0, 0.3333, 0.1589], ["C", 1.0, 0.5, 0.172], ["C", 0.1667, 0.8333, 0.172], ["C", 0.0, 0.0, 0.172], ["C", 0.1667, 0.3333, 0.172], ["C", 0.3333, 0.6667, 0.172], ["C", 0.3333, 0.1667, 0.172], ["C", 0.5, 0.5, 0.172], ["C", 0.6667, 0.8333, 0.172], ["C", 0.5, 1.0, 0.172], ["C", 0.6667, 0.3333, 0.172], ["C", 0.8333, 0.6667, 0.172], ["C", 0.8333, 0.1667, 0.172], ["Si", 1.0, 0.5, 0.2119], ["Si", 0.1667, 0.8333, 0.2119], ["Si", 0.0, 0.0, 0.2119], ["Si", 0.1667, 0.3333, 0.2119], ["Si", 0.3333, 0.6667, 0.2119], ["Si", 0.3333, 0.1667, 0.2119], ["Si", 0.5, 0.5, 0.2119], ["Si", 0.6667, 0.8333, 0.2119], ["Si", 0.5, 1.0, 0.2119], ["Si", 0.6667, 0.3333, 0.2119], ["Si", 0.8333, 0.6667, 0.2119], ["Si", 0.8333, 0.1667, 0.2119], ["C", 0.1667, 0.6667, 0.2251], ["C", 0.3333, 0.0, 0.2251], ["C", 0.1667, 0.1667, 0.2251], ["C", 0.3333, 0.5, 0.2251], ["C", 0.5, 0.8333, 0.2251], ["C", 0.5, 0.3333, 0.2251], ["C", 0.6667, 0.6667, 0.2251], ["C", 0.8333, 0.0, 0.2251], ["C", 0.6667, 0.1667, 0.2251], ["C", 0.8333, 0.5, 0.2251], ["C", 0.0, 0.8333, 0.2251], ["C", 0.0, 0.3333, 0.2251], ["H", 0.1667, 0.6667, 0.2476], ["H", 0.3333, 0.0, 0.2476], ["H", 0.1667, 0.1667, 0.2476], ["H", 0.3333, 0.5, 0.2476], ["H", 0.5, 0.8333, 0.2476], ["H", 0.5, 0.3333, 0.2476], ["H", 0.6667, 0.6667, 0.2476], ["H", 0.8333, 0.0, 0.2476], ["H", 0.6667, 0.1667, 0.2476], ["H", 0.8333, 0.5, 0.2476], ["H", 0.0, 0.8333, 0.2476], ["H", 0.0, 0.3333, 0.2476], ["O", 0.6909, 0.5704, 0.8146], ["O", 0.3413, 0.1028, 0.8685], ["O", 0.2314, 0.8893, 0.8143], ["B", 0.7726, 0.8977, 0.8736], ["B", 0.6224, 0.302, 0.6388], ["O", 0.514, 0.5132, 0.9659], ["O", 0.6855, 0.403, 0.6595], ["O", 0.9793, 0.7719, 0.8282], ["O", 0.5474, 0.0828, 0.8819], ["O", 0.2865, 0.5112, 0.9228], ["B", 0.6739, 0.1012, 0.9505], ["B", 0.3154, 0.6281, 0.6375], ["O", 0.8246, 0.7059, 0.6114], ["O", 0.8492, 0.1166, 0.835], ["B", 0.4042, 0.8769, 0.705], ["B", 0.4772, 0.1093, 0.7275], ["B", 0.0985, 0.3085, 0.8269], ["O", 0.236, 0.663, 0.6541], ["B", 0.881, 0.058, 0.7161], ["O", 0.8423, 0.4982, 0.8562], ["O", 0.796, 0.8355, 0.6511], ["O", 0.6911, 0.8743, 0.8493], ["O", 0.1957, 0.3733, 0.9653], ["O", 0.8338, 0.1501, 0.6069], ["B", 0.1703, 0.4952, 0.9075], ["B", 0.6611, 0.6461, 0.8942], ["B", 0.5741, 0.3617, 0.7308], ["O", 0.9796, 0.2041, 0.7143], ["O", 0.0516, 0.427, 0.771], ["O", 0.5271, 0.8109, 0.7555], ["B", 0.3929, 0.7198, 0.743], ["B", 0.2005, 0.1594, 0.8085], ["B", 0.0391, 0.3665, 0.6225], ["O", 0.3657, 0.7438, 0.7158], ["B", 0.7719, 0.7891, 0.6248], ["B", 0.7343, 0.983, 0.8291], ["O", 0.1497, 0.8248, 0.9649], ["B", 0.4215, 0.665, 0.8205], ["O", 0.524, 0.1595, 0.6439], ["O", 0.6759, 0.962, 0.8035], ["O", 0.3268, 0.1854, 0.7972], ["Al", 0.3954, 0.0734, 0.8039], ["O", 0.1537, 0.1293, 0.9311], ["O", 0.7024, 0.0949, 0.6484], ["B", 0.0171, 0.5333, 0.9383], ["O", 0.0607, 0.4105, 0.8209], ["O", 0.9822, 0.8739, 0.6826], ["B", 0.1146, 0.2647, 0.7252], ["O", 0.0102, 0.4681, 0.6103], ["O", 0.5396, 0.0225, 0.964], ["O", 0.0289, 0.8761, 0.9285], ["O", 0.5172, 0.651, 0.8054], ["O", 0.5729, 0.576, 0.8716], ["O", 0.5013, 0.0027, 0.7174], ["O", 0.4354, 0.3427, 0.7296], ["B", 0.9414, 0.1334, 0.8568], ["O", 0.3428, 0.8839, 0.6799], ["O", 0.8368, 0.9854, 0.6901], ["O", 0.2957, 0.1537, 0.61], ["B", 0.5782, 0.0747, 0.6353], ["B", 0.2333, 0.7814, 0.6641], ["O", 0.3228, 0.6366, 0.9654], ["B", 0.7342, 0.3991, 0.8712], ["O", 0.6718, 0.3408, 0.6113], ["B", 0.0513, 0.9993, 0.9416], ["O", 0.9388, 0.5228, 0.8], ["O", 0.3586, 0.5367, 0.6474], ["O", 0.3422, 0.5854, 0.8425], ["B", 0.0148, 0.4557, 0.7976], ["O", 0.6683, 0.3646, 0.9643], ["B", 0.1705, 0.4805, 0.7549], ["O", 0.8224, 0.6644, 0.9664], ["O", 0.1009, 0.0223, 0.8186], ["O", 0.461, 0.024, 0.7758], ["O", 0.0267, 0.6561, 0.9275], ["O", 0.3385, 0.0892, 0.7258], ["O", 0.6853, 0.8264, 0.609], ["O", 0.9589, 0.2866, 0.6452], ["B", 0.6535, 0.6548, 0.8007], ["O", 0.4664, 0.3917, 0.6517], ["O", 0.1811, 0.534, 0.8804], ["B", 0.0946, 0.8918, 0.8217], ["B", 0.5959, 0.4545, 0.6669], ["B", 0.4644, 0.0951, 0.8612], ["Al", 0.7045, 0.8198, 0.7509], ["B", 0.2956, 0.1718, 0.9368], ["O", 0.1399, 0.3387, 0.6094], ["O", 0.0345, 0.0144, 0.6092], ["O", 0.6783, 0.7187, 0.7209], ["O", 0.2873, 0.6188, 0.7593], ["O", 0.1881, 0.4059, 0.7334], ["O", 0.5944, 0.2451, 0.7316], ["B", 0.8693, 0.898, 0.6759], ["B", 0.2723, 0.5046, 0.9516], ["O", 0.7341, 0.7436, 0.7796], ["O", 0.7384, 0.7954, 0.8938], ["O", 0.3815, 0.7759, 0.8105], ["O", 0.8274, 0.9942, 0.7405], ["O", 0.0761, 0.2501, 0.854], ["B", 0.0898, 0.905, 0.6643], ["B", 0.6654, 0.5965, 0.712], ["O", 0.5193, 0.9908, 0.6114], ["O", 0.9771, 0.9936, 0.9656], ["O", 0.9896, 0.4982, 0.9661], ["O", 0.3391, 0.6754, 0.61], ["B", 0.6565, 0.1763, 0.8991], ["Al", 0.6684, 0.5206, 0.9495], ["B", 0.2715, 0.791, 0.8246], ["O", 0.1622, 0.0386, 0.6511], ["O", 0.5903, 0.361, 0.8657], ["B", 0.0577, 0.7797, 0.9415], ["O", 0.7505, 0.3165, 0.8918], ["O", 0.2105, 0.7106, 0.8475], ["O", 0.1624, 0.2653, 0.8072], ["Al", 0.5218, 0.9103, 0.7855], ["O", 0.8024, 0.1499, 0.9653], ["O", 0.489, 0.5091, 0.6092], ["B", 0.8315, 0.1737, 0.6354], ["B", 0.1653, 0.0714, 0.6239], ["B", 0.3594, 0.2096, 0.8868], ["O", 0.6729, 0.5656, 0.9149], ["B", 0.3171, 0.2058, 0.728], ["B", 0.5123, 0.429, 0.871], ["O", 0.4913, 0.082, 0.834], ["O", 0.3686, 0.3356, 0.8767], ["O", 0.3886, 0.2041, 0.9151], ["O", 0.6866, 0.4976, 0.7269], ["O", 0.3413, 0.1719, 0.9639], ["Al", 0.8572, 0.5857, 0.8244], ["B", 0.4347, 0.4788, 0.6362], ["O", 0.0404, 0.4454, 0.9212], ["O", 0.6829, 0.1205, 0.9228], ["B", 0.2439, 0.6073, 0.8572], ["O", 0.1221, 0.8009, 0.6558], ["O", 0.1803, 0.1814, 0.7248], ["O", 0.6294, 0.5667, 0.6836], ["O", 0.8978, 0.0301, 0.8774]]}, "structure_after_r2scan": {"lattice_angstrom": [[9.228, 5.328, 0.0], [-9.228, 5.328, 0.0], [0.0, 0.0, 47.536]], "sites_fractional": [["Si", 0.999, 0.4937, 0.5766], ["Si", 0.1656, 0.8311, 0.5704], ["Si", 0.0043, 0.0042, 0.5765], ["Si", 0.1616, 0.335, 0.5757], ["Si", 0.3369, 0.6692, 0.5754], ["Si", 0.3264, 0.1651, 0.5769], ["Si", 0.4935, 0.4996, 0.5774], ["Si", 0.6695, 0.8304, 0.5762], ["Si", 0.5051, 0.9994, 0.578], ["Si", 0.6663, 0.3334, 0.5778], ["Si", 0.8275, 0.6674, 0.5775], ["Si", 0.8318, 0.1625, 0.5744], ["C", 0.1652, 0.6636, 0.5633], ["C", 0.3354, 1.0, 0.5644], ["C", 0.1658, 0.17, 0.5626], ["C", 0.3299, 0.4996, 0.5629], ["C", 0.5038, 0.8351, 0.5633], ["C", 0.4971, 0.3318, 0.5651], ["C", 0.6621, 0.6617, 0.5628], ["C", 0.8351, 0.9971, 0.5628], ["C", 0.6655, 0.1672, 0.5634], ["C", 0.8341, 0.5019, 0.5651], ["C", 0.9981, 0.8327, 0.5636], ["C", 0.9964, 0.3308, 0.5615], ["Si", 0.166, 0.6656, 0.5229], ["Si", 0.3343, 0.0003, 0.5234], ["Si", 0.1663, 0.168, 0.5233], ["Si", 0.3331, 0.4997, 0.5235], ["Si", 0.5016, 0.834, 0.5237], ["Si", 0.4993, 0.3332, 0.5244], ["Si", 0.6652, 0.665, 0.5236], ["Si", 0.8341, 0.9994, 0.5234], ["Si", 0.6662, 0.1667, 0.5238], ["Si", 0.8331, 0.5001, 0.5243], ["Si", 0.999, 0.8329, 0.5231], ["Si", 0.9992, 0.3327, 0.5229], ["C", 0.1667, 0.5, 0.5104], ["C", 0.3333, 0.8333, 0.5104], ["C", 0.1667, 1.0, 0.5104], ["C", 0.3333, 0.3333, 0.5104], ["C", 0.5, 0.6667, 0.5104], ["C", 0.5, 0.1667, 0.5104], ["C", 0.6667, 0.5, 0.5104], ["C", 0.8333, 0.8333, 0.5104], ["C", 0.6667, 1.0, 0.5104], ["C", 0.8333, 0.3333, 0.5104], ["C", 0.0, 0.6667, 0.5104], ["C", 0.0, 0.1667, 0.5104], ["Si", 0.1667, 0.5, 0.4706], ["Si", 0.3333, 0.8333, 0.4706], ["Si", 0.1667, 1.0, 0.4706], ["Si", 0.3333, 0.3333, 0.4706], ["Si", 0.5, 0.6667, 0.4706], ["Si", 0.5, 0.1667, 0.4706], ["Si", 0.6667, 0.5, 0.4706], ["Si", 0.8333, 0.8333, 0.4706], ["Si", 0.6667, 1.0, 0.4706], ["Si", 0.8333, 0.3333, 0.4706], ["Si", 0.0, 0.6667, 0.4706], ["Si", 0.0, 0.1667, 0.4706], ["C", 0.1667, 0.6667, 0.4573], ["C", 0.3333, 0.0, 0.4573], ["C", 0.1667, 0.1667, 0.4573], ["C", 0.3333, 0.5, 0.4573], ["C", 0.5, 0.8333, 0.4573], ["C", 0.5, 0.3333, 0.4573], ["C", 0.6667, 0.6667, 0.4573], ["C", 0.8333, 0.0, 0.4573], ["C", 0.6667, 0.1667, 0.4573], ["C", 0.8333, 0.5, 0.4573], ["C", 0.0, 0.8333, 0.4573], ["C", 0.0, 0.3333, 0.4573], ["Si", 0.1667, 0.6667, 0.4176], ["Si", 0.3333, 0.0, 0.4176], ["Si", 0.1667, 0.1667, 0.4176], ["Si", 0.3333, 0.5, 0.4176], ["Si", 0.5, 0.8333, 0.4176], ["Si", 0.5, 0.3333, 0.4176], ["Si", 0.6667, 0.6667, 0.4176], ["Si", 0.8333, 0.0, 0.4176], ["Si", 0.6667, 0.1667, 0.4176], ["Si", 0.8333, 0.5, 0.4176], ["Si", 0.0, 0.8333, 0.4176], ["Si", 0.0, 0.3333, 0.4176], ["C", 1.0, 0.5, 0.4045], ["C", 0.1667, 0.8333, 0.4045], ["C", 0.0, 0.0, 0.4045], ["C", 0.1667, 0.3333, 0.4045], ["C", 0.3333, 0.6667, 0.4045], ["C", 0.3333, 0.1667, 0.4045], ["C", 0.5, 0.5, 0.4045], ["C", 0.6667, 0.8333, 0.4045], ["C", 0.5, 1.0, 0.4045], ["C", 0.6667, 0.3333, 0.4045], ["C", 0.8333, 0.6667, 0.4045], ["C", 0.8333, 0.1667, 0.4045], ["Si", 1.0, 0.5, 0.3646], ["Si", 0.1667, 0.8333, 0.3646], ["Si", 0.0, 0.0, 0.3646], ["Si", 0.1667, 0.3333, 0.3646], ["Si", 0.3333, 0.6667, 0.3646], ["Si", 0.3333, 0.1667, 0.3646], ["Si", 0.5, 0.5, 0.3646], ["Si", 0.6667, 0.8333, 0.3646], ["Si", 0.5, 1.0, 0.3646], ["Si", 0.6667, 0.3333, 0.3646], ["Si", 0.8333, 0.6667, 0.3646], ["Si", 0.8333, 0.1667, 0.3646], ["C", 0.1667, 0.6667, 0.3514], ["C", 0.3333, 0.0, 0.3514], ["C", 0.1667, 0.1667, 0.3514], ["C", 0.3333, 0.5, 0.3514], ["C", 0.5, 0.8333, 0.3514], ["C", 0.5, 0.3333, 0.3514], ["C", 0.6667, 0.6667, 0.3514], ["C", 0.8333, 0.0, 0.3514], ["C", 0.6667, 0.1667, 0.3514], ["C", 0.8333, 0.5, 0.3514], ["C", 0.0, 0.8333, 0.3514], ["C", 0.0, 0.3333, 0.3514], ["H", 0.1667, 0.6667, 0.3288], ["H", 0.3333, 0.0, 0.3288], ["H", 0.1667, 0.1667, 0.3288], ["H", 0.3333, 0.5, 0.3288], ["H", 0.5, 0.8333, 0.3288], ["H", 0.5, 0.3333, 0.3288], ["H", 0.6667, 0.6667, 0.3288], ["H", 0.8333, 0.0, 0.3288], ["H", 0.6667, 0.1667, 0.3288], ["H", 0.8333, 0.5, 0.3288], ["H", 0.0, 0.8333, 0.3288], ["H", 0.0, 0.3333, 0.3288], ["Si", 0.9971, 0.4999, 0.0001], ["Si", 0.1656, 0.8318, 0.9993], ["Si", 0.9992, 0.9993, 0.9995], ["Si", 0.1715, 0.3388, 0.9998], ["Si", 0.33, 0.6594, 0.0], ["Si", 0.3359, 0.1683, 0.9984], ["Si", 0.4998, 0.4993, 0.0002], ["Si", 0.6669, 0.8318, 0.007], ["Si", 0.5078, 0.0064, 0.9988], ["Si", 0.6673, 0.339, 0.9991], ["Si", 0.8355, 0.6674, 0.0003], ["Si", 0.8295, 0.1677, 0.0002], ["C", 0.1671, 0.6664, 0.0129], ["C", 0.3357, 0.9997, 0.0114], ["C", 0.1671, 0.1676, 0.0118], ["C", 0.3358, 0.5005, 0.0146], ["C", 0.4983, 0.8325, 0.012], ["C", 0.4986, 0.3327, 0.0134], ["C", 0.6675, 0.6666, 0.0142], ["C", 0.8335, 0.0012, 0.0133], ["C", 0.6673, 0.1713, 0.0137], ["C", 0.834, 0.5013, 0.0141], ["C", 0.0014, 0.8351, 0.0132], ["C", 0.0001, 0.3325, 0.0123], ["Si", 0.1662, 0.6662, 0.0525], ["Si", 0.3342, 0.0005, 0.0519], ["Si", 0.1674, 0.167, 0.0521], ["Si", 0.3335, 0.4994, 0.0533], ["Si", 0.4988, 0.8329, 0.0532], ["Si", 0.4992, 0.3326, 0.0526], ["Si", 0.6667, 0.666, 0.0538], ["Si", 0.834, 0.0005, 0.0535], ["Si", 0.6665, 0.1686, 0.0528], ["Si", 0.8335, 0.4999, 0.0529], ["Si", 0.0006, 0.8334, 0.0526], ["Si", 0.9997, 0.3332, 0.0524], ["C", 0.1667, 0.5, 0.0661], ["C", 0.3333, 0.8333, 0.0661], ["C", 0.1667, 1.0, 0.0661], ["C", 0.3333, 0.3333, 0.0661], ["C", 0.5, 0.6667, 0.0661], ["C", 0.5, 0.1667, 0.0661], ["C", 0.6667, 0.5, 0.0661], ["C", 0.8333, 0.8333, 0.0661], ["C", 0.6667, 1.0, 0.0661], ["C", 0.8333, 0.3333, 0.0661], ["C", 0.0, 0.6667, 0.0661], ["C", 0.0, 0.1667, 0.0661], ["Si", 0.1667, 0.5, 0.1059], ["Si", 0.3333, 0.8333, 0.1059], ["Si", 0.1667, 1.0, 0.1059], ["Si", 0.3333, 0.3333, 0.1059], ["Si", 0.5, 0.6667, 0.1059], ["Si", 0.5, 0.1667, 0.1059], ["Si", 0.6667, 0.5, 0.1059], ["Si", 0.8333, 0.8333, 0.1059], ["Si", 0.6667, 1.0, 0.1059], ["Si", 0.8333, 0.3333, 0.1059], ["Si", 0.0, 0.6667, 0.1059], ["Si", 0.0, 0.1667, 0.1059], ["C", 0.1667, 0.6667, 0.1192], ["C", 0.3333, 0.0, 0.1192], ["C", 0.1667, 0.1667, 0.1192], ["C", 0.3333, 0.5, 0.1192], ["C", 0.5, 0.8333, 0.1192], ["C", 0.5, 0.3333, 0.1192], ["C", 0.6667, 0.6667, 0.1192], ["C", 0.8333, 0.0, 0.1192], ["C", 0.6667, 0.1667, 0.1192], ["C", 0.8333, 0.5, 0.1192], ["C", 0.0, 0.8333, 0.1192], ["C", 0.0, 0.3333, 0.1192], ["Si", 0.1667, 0.6667, 0.1589], ["Si", 0.3333, 0.0, 0.1589], ["Si", 0.1667, 0.1667, 0.1589], ["Si", 0.3333, 0.5, 0.1589], ["Si", 0.5, 0.8333, 0.1589], ["Si", 0.5, 0.3333, 0.1589], ["Si", 0.6667, 0.6667, 0.1589], ["Si", 0.8333, 0.0, 0.1589], ["Si", 0.6667, 0.1667, 0.1589], ["Si", 0.8333, 0.5, 0.1589], ["Si", 0.0, 0.8333, 0.1589], ["Si", 0.0, 0.3333, 0.1589], ["C", 1.0, 0.5, 0.172], ["C", 0.1667, 0.8333, 0.172], ["C", 0.0, 0.0, 0.172], ["C", 0.1667, 0.3333, 0.172], ["C", 0.3333, 0.6667, 0.172], ["C", 0.3333, 0.1667, 0.172], ["C", 0.5, 0.5, 0.172], ["C", 0.6667, 0.8333, 0.172], ["C", 0.5, 1.0, 0.172], ["C", 0.6667, 0.3333, 0.172], ["C", 0.8333, 0.6667, 0.172], ["C", 0.8333, 0.1667, 0.172], ["Si", 1.0, 0.5, 0.2119], ["Si", 0.1667, 0.8333, 0.2119], ["Si", 0.0, 0.0, 0.2119], ["Si", 0.1667, 0.3333, 0.2119], ["Si", 0.3333, 0.6667, 0.2119], ["Si", 0.3333, 0.1667, 0.2119], ["Si", 0.5, 0.5, 0.2119], ["Si", 0.6667, 0.8333, 0.2119], ["Si", 0.5, 1.0, 0.2119], ["Si", 0.6667, 0.3333, 0.2119], ["Si", 0.8333, 0.6667, 0.2119], ["Si", 0.8333, 0.1667, 0.2119], ["C", 0.1667, 0.6667, 0.2251], ["C", 0.3333, 0.0, 0.2251], ["C", 0.1667, 0.1667, 0.2251], ["C", 0.3333, 0.5, 0.2251], ["C", 0.5, 0.8333, 0.2251], ["C", 0.5, 0.3333, 0.2251], ["C", 0.6667, 0.6667, 0.2251], ["C", 0.8333, 0.0, 0.2251], ["C", 0.6667, 0.1667, 0.2251], ["C", 0.8333, 0.5, 0.2251], ["C", 0.0, 0.8333, 0.2251], ["C", 0.0, 0.3333, 0.2251], ["H", 0.1667, 0.6667, 0.2476], ["H", 0.3333, 0.0, 0.2476], ["H", 0.1667, 0.1667, 0.2476], ["H", 0.3333, 0.5, 0.2476], ["H", 0.5, 0.8333, 0.2476], ["H", 0.5, 0.3333, 0.2476], ["H", 0.6667, 0.6667, 0.2476], ["H", 0.8333, 0.0, 0.2476], ["H", 0.6667, 0.1667, 0.2476], ["H", 0.8333, 0.5, 0.2476], ["H", 0.0, 0.8333, 0.2476], ["H", 0.0, 0.3333, 0.2476], ["O", 0.7109, 0.5287, 0.8148], ["O", 0.367, 0.079, 0.8688], ["O", 0.2493, 0.8529, 0.8124], ["B", 0.7916, 0.871, 0.8736], ["B", 0.6132, 0.3097, 0.6384], ["O", 0.5157, 0.5096, 0.9666], ["O", 0.6488, 0.4168, 0.657], ["O", 0.9979, 0.7389, 0.8267], ["O", 0.5707, 0.0541, 0.8805], ["O", 0.2965, 0.5056, 0.9236], ["B", 0.6771, 0.0902, 0.9512], ["B", 0.3138, 0.6511, 0.6361], ["O", 0.8187, 0.6915, 0.6113], ["O", 0.8798, 0.0828, 0.8334], ["B", 0.4349, 0.8481, 0.7099], ["B", 0.4808, 0.0398, 0.7452], ["B", 0.1259, 0.2773, 0.8273], ["O", 0.2347, 0.7008, 0.6492], ["B", 0.871, 0.0074, 0.7159], ["O", 0.8722, 0.4716, 0.8561], ["O", 0.7541, 0.7713, 0.6534], ["O", 0.7117, 0.8468, 0.8493], ["O", 0.1994, 0.3711, 0.9661], ["O", 0.8346, 0.1484, 0.6077], ["B", 0.178, 0.4824, 0.9081], ["B", 0.678, 0.6208, 0.8932], ["B", 0.5601, 0.2909, 0.7368], ["O", 0.9925, 0.1389, 0.7114], ["O", 0.0663, 0.376, 0.7719], ["O", 0.5395, 0.751, 0.757], ["B", 0.4049, 0.6633, 0.7436], ["B", 0.2241, 0.1271, 0.8076], ["B", 0.0409, 0.3698, 0.6227], ["O", 0.3782, 0.7049, 0.7183], ["B", 0.7558, 0.7626, 0.6255], ["B", 0.7583, 0.9524, 0.8284], ["O", 0.1554, 0.8261, 0.9653], ["B", 0.4377, 0.6277, 0.8225], ["O", 0.5237, 0.167, 0.6449], ["O", 0.6926, 0.9316, 0.8037], ["O", 0.3505, 0.1518, 0.7964], ["Al", 0.4121, 0.0353, 0.8032], ["O", 0.16, 0.127, 0.9317], ["O", 0.7027, 0.1045, 0.649], ["B", 0.0267, 0.5331, 0.9389], ["O", 0.0883, 0.3803, 0.8219], ["O", 0.9731, 0.8787, 0.6789], ["B", 0.1165, 0.1868, 0.7269], ["O", 0.0141, 0.4726, 0.6104], ["O", 0.5434, 0.0173, 0.9651], ["O", 0.0318, 0.8728, 0.9293], ["O", 0.5354, 0.6105, 0.8091], ["O", 0.6086, 0.551, 0.869], ["O", 0.5203, 0.9617, 0.7258], ["O", 0.4199, 0.2588, 0.7311], ["B", 0.967, 0.1014, 0.8562], ["O", 0.3946, 0.8644, 0.6829], ["O", 0.7912, 0.9303, 0.6917], ["O", 0.2922, 0.1421, 0.6104], ["B", 0.5776, 0.0821, 0.6358], ["B", 0.2603, 0.7907, 0.6717], ["O", 0.3238, 0.6331, 0.966], ["B", 0.7638, 0.3684, 0.8703], ["O", 0.6761, 0.3408, 0.6117], ["B", 0.0538, 0.9976, 0.9417], ["O", 0.9646, 0.4875, 0.8], ["O", 0.3514, 0.5593, 0.648], ["O", 0.3599, 0.5564, 0.8453], ["B", 0.0369, 0.4163, 0.7978], ["O", 0.6683, 0.3582, 0.9655], ["B", 0.1821, 0.4145, 0.7554], ["O", 0.82, 0.6594, 0.9669], ["O", 0.1236, 0.9905, 0.8177], ["O", 0.4781, 0.9766, 0.7753], ["O", 0.0396, 0.657, 0.9279], ["O", 0.3334, 0.0106, 0.7406], ["O", 0.6884, 0.8232, 0.61], ["O", 0.9586, 0.2921, 0.6454], ["B", 0.6719, 0.6175, 0.8028], ["O", 0.4141, 0.3816, 0.6545], ["O", 0.1814, 0.5014, 0.8803], ["B", 0.1129, 0.8578, 0.8196], ["B", 0.5395, 0.4273, 0.6706], ["B", 0.4854, 0.0664, 0.8604], ["Al", 0.7254, 0.7755, 0.7518], ["B", 0.2998, 0.1597, 0.9369], ["O", 0.142, 0.3411, 0.6102], ["O", 0.0306, 0.0068, 0.6107], ["O", 0.7183, 0.671, 0.7238], ["O", 0.3044, 0.551, 0.7584], ["O", 0.1909, 0.3264, 0.7361], ["O", 0.5893, 0.1896, 0.7463], ["B", 0.8384, 0.8608, 0.6753], ["B", 0.2785, 0.5018, 0.9522], ["O", 0.7534, 0.7153, 0.7831], ["O", 0.7525, 0.77, 0.8942], ["O", 0.3964, 0.735, 0.8104], ["O", 0.8296, 0.9533, 0.7417], ["O", 0.1022, 0.2173, 0.8543], ["B", 0.093, 0.8854, 0.6689], ["B", 0.6508, 0.5311, 0.7177], ["O", 0.5192, 0.9976, 0.612], ["O", 0.9793, 0.9927, 0.9657], ["O", 0.9889, 0.4985, 0.9665], ["O", 0.3436, 0.6867, 0.6085], ["B", 0.6773, 0.1465, 0.898], ["Al", 0.6685, 0.512, 0.9503], ["B", 0.2846, 0.752, 0.8232], ["O", 0.1719, 0.9778, 0.6466], ["O", 0.6197, 0.3311, 0.8659], ["B", 0.0682, 0.7808, 0.9414], ["O", 0.7795, 0.2837, 0.8907], ["O", 0.22, 0.6748, 0.8461], ["O", 0.1918, 0.2368, 0.8077], ["Al", 0.5399, 0.86, 0.7851], ["O", 0.8054, 0.1495, 0.9664], ["O", 0.4778, 0.5064, 0.6112], ["B", 0.8314, 0.1789, 0.6358], ["B", 0.163, 0.0442, 0.6236], ["B", 0.3803, 0.1856, 0.8867], ["O", 0.6744, 0.5394, 0.9153], ["B", 0.3072, 0.1201, 0.7349], ["B", 0.5449, 0.4033, 0.8696], ["O", 0.5059, 0.0455, 0.8332], ["O", 0.4019, 0.3161, 0.8766], ["O", 0.3885, 0.1723, 0.9156], ["O", 0.6684, 0.4306, 0.7322], ["O", 0.3448, 0.1684, 0.9645], ["Al", 0.8826, 0.5513, 0.8235], ["B", 0.4108, 0.4812, 0.6376], ["O", 0.0536, 0.4442, 0.9231], ["O", 0.6849, 0.0915, 0.9234], ["B", 0.251, 0.5722, 0.8572], ["O", 0.148, 0.8078, 0.6806], ["O", 0.168, 0.0928, 0.7309], ["O", 0.5536, 0.488, 0.6952], ["O", 0.9171, 0.0027, 0.8777]]}, "definitions": "The barrier for holes is the channel's valence edge less the insulator's, and that for electrons is the insulator's conduction edge less the channel's. By our own rule, the glass's valence edge passes over one filled level for every 20 anions, which in oxides usually puts it 0.2 to 0.7 eV under the highest, and with nitrogen can put it further. Its conduction edge passes over up to as many empty levels that are spread over fewer than ten atoms.", "run_times": ["r²SCAN and HSE06 on the channel's crystal (8 atoms): 8 s on 16 vCPUs (Intel Xeon).", "melt, quench and vibrations of the glass with PET-MAD, 6 runs (130 atoms): 1,109 to 1,446 s each on 4 vCPUs (Intel Xeon).", "r²SCAN relaxation of the glass in the DFT code, 6 runs (130 atoms): 233 to 2,054 s each on 16 vCPUs (AMD EPYC, Intel Xeon).", "levels of the glass in the DFT code, once with HSE06 and twice with dielectric-dependent PBE0, 6 runs (130 atoms): 219 to 491 s each on 16 vCPUs (AMD EPYC, Intel Xeon).", "melt and quench of the insulator on the channel with PET-MAD, 10 runs (305 atoms): 777 to 4,238 s each on 16 vCPUs (AMD EPYC, Intel Xeon).", "r²SCAN relaxation of the stack in the DFT code, 10 runs (401 atoms): 244 to 392 s each on 16 vCPUs (AMD EPYC, Intel Xeon)."]}